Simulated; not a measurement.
{"material": "amorphous Al₀.₆Zr₀.₄O₁.₄₆N₀.₁₆ on InAs", "family": "amorphous insulators on silicon, germanium and other cubic channels", "design": {"channel": "InAs", "host": "Al", "guest": "Zr", "share": 0.4, "nitrogen": 0.1}, "what": "one periodic stack of amorphous Al₀.₆Zr₀.₄O₁.₄₆N₀.₁₆ and InAs(001), with two interfaces", "formula": "Al39In48Zr26As40N11O106", "method": "A stack is periodic, with two abrupt interfaces on InAs(001), and has no native oxide, interlayer, hydrogen or fixed charge. Both of the channel's faces end in In. The insulator has just enough extra anions to take the electrons of the faces' cut bonds. The insulator was melted and quenched between the faces by the learned potential PET-MAD, with every mass set to 25 u, under restraints that keep the channel whole, its back bonds free of anions, the anions apart and the film unpolarised. Then r²SCAN relaxed it for up to about eight steps at one k-point, with the channel's inner planes held, and lined up the two sides by the potentials at their atoms. The insulator's edges are medians over 6 cells of the glass alone, which PET-MAD quenched and r²SCAN relaxed. They are from PBE0 with 1/ε∞ of exact exchange, in one snapshot of PET-MAD's zero-point and 300 K vibrations. The channel's edges are HSE06's at r²SCAN's lattice, with the valence edge raised as spin–orbit coupling raises r²SCAN's. The code is our DFT code, but for the channel's lattice and spin–orbit shift and the glass's ε∞, which are VASP's.", "check_against_measurements": {"summary": "This method failed its check, against internal photoemission from one group on 12 channels and photoemission from seven groups on silicon. Between channels, a change in the insulator's conduction edge over the channel's valence edge was 0.68 eV off (root mean square), where 0.5 was allowed and predicting no change gives 0.70. A change of insulator was 0.69 eV off for electrons, against 0.64, and 0.87 for holes, against 0.92. Without silica, both were about twice as far off as predicting no change. Against internal photoemission, the conduction edges of insulators other than silica lay 0.5 eV too low on silicon, on average, and 0.5 eV too high on germanium. Barriers for holes were 0.7 eV too high on average, and Al₂O₃'s and HfO₂'s on silicon 0.9 to 2.3 eV too high. Nine of the alloy channels weren't compared, SiGe among them. The channel's gap, which the barrier for electrons subtracts, is unchecked, as are the density, the permittivity and the bonds.", "properties": {}}, "caveats": ["The potential feels no long-range field, and it sets where the ions near the interface end up, and so the interface's dipole. Melting eight pairs again in r²SCAN moved their mean barriers by up to 0.7 eV, and the standard errors leave that out.", "A stack has a gap if r²SCAN gives it over 0.3 eV at its one k-point. The others are averaged in, and the mean is unsound if they are the majority.", "By our own rule, a cell is partly crystallised if its cations' strongest Bragg peak is over half a perfect crystal's. Glassy ones have 0.15 to 0.4 of it, and some lie between.", "The hybrid's gaps of these glasses can miss those of real films by about 2 eV either way. Silica's is 9.9 eV against a measured 8.9 (Afanas'ev and Stesmans, 2000)."], "against_photoemission": "This very pair wasn't compared. In the check's Al₂O₃ on InAs, the insulator's conduction edge over the channel's valence edge is 0.26 eV above one group's measured value, and the barrier for holes is 0.80 eV above what follows from that group's gap of the insulator. Nitrogen moves the valence edge, and this design may miss by another amount.", "this_stack": {"electron_barrier_ev": 3.405, "hole_barrier_ev": 2.118, "r2scan_gap_at_one_k_point_ev": 1.151}, "mean_of_all_stacks": {"electron_barrier_ev": 3.157, "hole_barrier_ev": 2.363, "percent_with_a_gap": 100.0}, "partly_crystallised": false, "strongest_bragg_peak_of_the_cations": 0.19, "mean_atom_of_the_channel_faces": {"bonds_to_insulator_anions": 2.312, "bonds_to_insulator_cations": 0.625, "bonds_along_the_face": 0.0, "share_with_under_four_bonds": 0.0}, "largest_force_left_ev_angstrom": 0.065, "quench_ps": 13.8, "structure_from_learned_potential": {"lattice_angstrom": [[12.219, 0.0, 0.0], [0.0, 12.219, 0.0], [0.0, 0.0, 32.998]], "sites_fractional": [["In", 0.9548, 0.9752, 0.4742], ["In", 0.2719, 0.2702, 0.4624], ["In", 0.0127, 0.5563, 0.4782], ["In", 0.2454, 0.7506, 0.4491], ["In", 0.5072, 0.0458, 0.4743], ["In", 0.7557, 0.2559, 0.46], ["In", 0.5007, 0.5015, 0.4567], ["In", 0.7381, 0.774, 0.4553], ["As", 0.1157, 0.3901, 0.426], ["As", 0.3845, 0.1372, 0.417], ["As", 0.1114, 0.8933, 0.42], ["As", 0.382, 0.627, 0.4097], ["As", 0.636, 0.3844, 0.4145], ["As", 0.8819, 0.1231, 0.4189], ["As", 0.608, 0.9012, 0.4161], ["As", 0.8817, 0.6393, 0.4199], ["In", 0.0075, 0.2566, 0.3736], ["In", 0.2532, 0.0072, 0.3723], ["In", 0.0046, 0.7562, 0.3705], ["In", 0.2439, 0.4941, 0.3715], ["In", 0.5066, 0.2568, 0.3692], ["In", 0.7512, 0.0041, 0.3707], ["In", 0.5094, 0.7605, 0.3687], ["In", 0.7626, 0.5121, 0.3704], ["As", 0.125, 0.125, 0.324], ["As", 0.375, 0.375, 0.324], ["As", 0.125, 0.625, 0.324], ["As", 0.375, 0.875, 0.324], ["As", 0.625, 0.125, 0.324], ["As", 0.875, 0.375, 0.324], ["As", 0.625, 0.625, 0.324], ["As", 0.875, 0.875, 0.324], ["In", 0.0, 0.0, 0.2777], ["In", 0.25, 0.25, 0.2777], ["In", 0.0, 0.5, 0.2777], ["In", 0.25, 0.75, 0.2777], ["In", 0.5, 0.0, 0.2777], ["In", 0.75, 0.25, 0.2777], ["In", 0.5, 0.5, 0.2777], ["In", 0.75, 0.75, 0.2777], ["As", 0.125, 0.375, 0.2314], ["As", 0.375, 0.125, 0.2314], ["As", 0.125, 0.875, 0.2314], ["As", 0.375, 0.625, 0.2314], ["As", 0.625, 0.375, 0.2314], ["As", 0.875, 0.125, 0.2314], ["As", 0.625, 0.875, 0.2314], ["As", 0.875, 0.625, 0.2314], ["In", 0.0, 0.25, 0.1851], ["In", 0.25, 0.0, 0.1851], ["In", 0.0, 0.75, 0.1851], ["In", 0.25, 0.5, 0.1851], ["In", 0.5, 0.25, 0.1851], ["In", 0.75, 0.0, 0.1851], ["In", 0.5, 0.75, 0.1851], ["In", 0.75, 0.5, 0.1851], ["As", 0.125, 0.125, 0.1389], ["As", 0.375, 0.375, 0.1389], ["As", 0.125, 0.625, 0.1389], ["As", 0.375, 0.875, 0.1389], ["As", 0.625, 0.125, 0.1389], ["As", 0.875, 0.375, 0.1389], ["As", 0.625, 0.625, 0.1389], ["As", 0.875, 0.875, 0.1389], ["In", 0.0089, 0.9895, 0.0946], ["In", 0.26, 0.2456, 0.0916], ["In", 0.0034, 0.4976, 0.0899], ["In", 0.2564, 0.7413, 0.0943], ["In", 0.5004, 0.0039, 0.0942], ["In", 0.7489, 0.2548, 0.0943], ["In", 0.5068, 0.491, 0.0919], ["In", 0.7539, 0.7482, 0.0939], ["As", 0.1402, 0.3729, 0.0423], ["As", 0.4004, 0.1339, 0.0433], ["As", 0.1264, 0.8557, 0.0487], ["As", 0.39, 0.6307, 0.0465], ["As", 0.6403, 0.3777, 0.0421], ["As", 0.8838, 0.1265, 0.055], ["As", 0.6378, 0.8862, 0.0513], ["As", 0.8814, 0.6361, 0.0432], ["In", 0.0315, 0.2109, 0.0074], ["In", 0.2624, 0.9902, 0.015], ["In", 0.9935, 0.7663, 0.9921], ["In", 0.2809, 0.5003, 0.9995], ["In", 0.5798, 0.2072, 0.9943], ["In", 0.7858, 0.9888, 0.0065], ["In", 0.5046, 0.7801, 0.0041], ["In", 0.7232, 0.5547, 0.9988], ["O", 0.0272, 0.2043, 0.8498], ["O", 0.3181, 0.1182, 0.6035], ["Al", 0.7046, 0.0338, 0.7101], ["O", 0.0318, 0.7117, 0.9337], ["Al", 0.2285, 0.9872, 0.882], ["Zr", 0.8973, 0.9016, 0.642], ["O", 0.8987, 0.2514, 0.6674], ["O", 0.2494, 0.5054, 0.6345], ["Al", 0.6258, 0.4526, 0.6024], ["O", 0.46, 0.0687, 0.9331], ["Zr", 0.9784, 0.1308, 0.7038], ["O", 0.8123, 0.7832, 0.6716], ["O", 0.1204, 0.7915, 0.7727], ["Al", 0.6835, 0.0974, 0.6218], ["O", 0.3965, 0.4926, 0.9505], ["N", 0.986, 0.9644, 0.6913], ["O", 0.5097, 0.7008, 0.9132], ["Al", 0.9003, 0.2315, 0.6132], ["Al", 0.0487, 0.8217, 0.8974], ["Al", 0.5572, 0.8871, 0.7613], ["Zr", 0.08, 0.229, 0.544], ["Al", 0.5029, 0.6311, 0.6432], ["N", 0.1619, 0.7363, 0.5724], ["O", 0.6112, 0.0504, 0.8727], ["O", 0.3477, 0.8916, 0.8921], ["Al", 0.2743, 0.1531, 0.656], ["Al", 0.3797, 0.9875, 0.6198], ["O", 0.9176, 0.8556, 0.8757], ["Al", 0.8803, 0.9869, 0.8543], ["O", 0.2599, 0.9101, 0.6372], ["O", 0.7935, 0.2796, 0.9216], ["O", 0.6647, 0.0427, 0.5715], ["O", 0.1749, 0.5193, 0.9494], ["O", 0.9311, 0.9233, 0.9768], ["Zr", 0.3421, 0.8357, 0.6934], ["Zr", 0.604, 0.6461, 0.5445], ["Zr", 0.6353, 0.6555, 0.7971], ["Al", 0.2856, 0.4884, 0.912], ["Zr", 0.3385, 0.4415, 0.6755], ["O", 0.3665, 0.3785, 0.5774], ["O", 0.9318, 0.7378, 0.6099], ["Al", 0.0354, 0.0169, 0.9542], ["Al", 0.405, 0.8622, 0.5244], ["Al", 0.196, 0.8732, 0.5877], ["O", 0.5835, 0.3387, 0.5756], ["O", 0.2058, 0.5692, 0.7893], ["Al", 0.7849, 0.7905, 0.7251], ["O", 0.5123, 0.4063, 0.8807], ["O", 0.5031, 0.5289, 0.5191], ["Zr", 0.6574, 0.5271, 0.7018], ["Zr", 0.9327, 0.5643, 0.7173], ["O", 0.4843, 0.1664, 0.5459], ["Zr", 0.5922, 0.8952, 0.5748], ["Al", 0.834, 0.8618, 0.5474], ["O", 0.8832, 0.5191, 0.9493], ["O", 0.8868, 0.3772, 0.6073], ["Al", 0.0373, 0.8444, 0.7315], ["O", 0.5579, 0.9901, 0.8024], ["N", 0.9553, 0.5819, 0.54], ["O", 0.0045, 0.1509, 0.593], ["O", 0.1565, 0.993, 0.5574], ["O", 0.5589, 0.8893, 0.9438], ["O", 0.5129, 0.9366, 0.624], ["Zr", 0.8569, 0.5496, 0.8242], ["O", 0.1436, 0.1095, 0.6706], ["Al", 0.0163, 0.7158, 0.5636], ["Al", 0.1291, 0.9619, 0.664], ["N", 0.698, 0.906, 0.7407], ["O", 0.0006, 0.59, 0.862], ["O", 0.5884, 0.1137, 0.7167], ["Zr", 0.165, 0.285, 0.8718], ["N", 0.1083, 0.9508, 0.9134], ["O", 0.8073, 0.8935, 0.4955], ["Al", 0.637, 0.9206, 0.846], ["N", 0.6956, 0.0891, 0.9629], ["O", 0.1421, 0.341, 0.58], ["O", 0.1696, 0.4684, 0.8741], ["O", 0.0425, 0.1782, 0.7538], ["Zr", 0.1768, 0.6167, 0.8448], ["Al", 0.2359, 0.4442, 0.5874], ["O", 0.2705, 0.533, 0.5455], ["O", 0.1314, 0.0783, 0.989], ["O", 0.3451, 0.928, 0.5691], ["O", 0.9418, 0.0285, 0.8075], ["O", 0.4877, 0.5092, 0.6733], ["Al", 0.417, 0.9264, 0.9366], ["O", 0.6571, 0.659, 0.4892], ["N", 0.4505, 0.2047, 0.8398], ["O", 0.677, 0.4123, 0.65], ["O", 0.5389, 0.9228, 0.5168], ["O", 0.6419, 0.1506, 0.4884], ["O", 0.7587, 0.3284, 0.5197], ["O", 0.4125, 0.4326, 0.7916], ["O", 0.5284, 0.7439, 0.762], ["Zr", 0.3091, 0.141, 0.8117], ["Al", 0.9816, 0.1665, 0.8012], ["O", 0.0596, 0.9247, 0.6171], ["Zr", 0.0259, 0.5214, 0.9183], ["Zr", 0.7868, 0.668, 0.6213], ["O", 0.1321, 0.7783, 0.8563], ["O", 0.5673, 0.7956, 0.8364], ["Al", 0.2295, 0.6675, 0.5319], ["O", 0.3104, 0.6118, 0.8832], ["Al", 0.602, 0.0225, 0.926], ["Zr", 0.8737, 0.437, 0.5498], ["O", 0.7551, 0.6473, 0.7354], ["O", 0.0155, 0.7053, 0.7138], ["O", 0.3367, 0.2807, 0.6591], ["O", 0.8697, 0.9645, 0.5852], ["Al", 0.451, 0.0728, 0.7187], ["Zr", 0.4011, 0.593, 0.7707], ["O", 0.9758, 0.8417, 0.539], ["Al", 0.8017, 0.7653, 0.8717], ["O", 0.9488, 0.1374, 0.9564], ["O", 0.3702, 0.1289, 0.7569], ["Zr", 0.5386, 0.3953, 0.8227], ["O", 0.5569, 0.5437, 0.7483], ["O", 0.2996, 0.3407, 0.9073], ["O", 0.7331, 0.536, 0.579], ["O", 0.8994, 0.8509, 0.7532], ["O", 0.3263, 0.7537, 0.5058], ["Al", 0.01, 0.0013, 0.5679], ["O", 0.5304, 0.5626, 0.5974], ["O", 0.752, 0.6622, 0.9065], ["N", 0.7227, 0.7773, 0.5749], ["O", 0.3136, 0.7124, 0.7316], ["O", 0.0178, 0.3529, 0.9052], ["Al", 0.3878, 0.4527, 0.5321], ["O", 0.4929, 0.6, 0.8261], ["N", 0.7849, 0.6955, 0.8235], ["O", 0.5616, 0.1691, 0.629], ["O", 0.5067, 0.2888, 0.9475], ["O", 0.9887, 0.0792, 0.5213], ["Zr", 0.1666, 0.6304, 0.7358], ["Al", 0.7698, 0.5186, 0.9157], ["Zr", 0.4295, 0.729, 0.8639], ["O", 0.2163, 0.2708, 0.8158], ["O", 0.3789, 0.3874, 0.485], ["O", 0.6879, 0.4897, 0.8102], ["O", 0.8437, 0.5337, 0.665], ["Al", 0.2784, 0.0486, 0.537], ["O", 0.4495, 0.9264, 0.7282], ["Al", 0.2016, 0.8376, 0.8127], ["Zr", 0.8888, 0.2872, 0.8747], ["Zr", 0.6534, 0.205, 0.5465], ["O", 0.3659, 0.8803, 0.9828], ["O", 0.1523, 0.6461, 0.4861], ["Al", 0.5678, 0.1226, 0.8254], ["O", 0.6382, 0.2382, 0.8015], ["O", 0.7544, 0.0185, 0.6586], ["O", 0.1728, 0.8708, 0.7036], ["O", 0.4156, 0.735, 0.6564], ["O", 0.7685, 0.1979, 0.5989], ["O", 0.868, 0.2654, 0.8059], ["O", 0.8504, 0.0996, 0.8852], ["Al", 0.5207, 0.429, 0.9333], ["O", 0.347, 0.9831, 0.4963], ["O", 0.4942, 0.7614, 0.5568], ["Zr", 0.4456, 0.2383, 0.5969], ["O", 0.7726, 0.3877, 0.7186], ["O", 0.7663, 0.9466, 0.8235], ["O", 0.644, 0.649, 0.6583], ["Zr", 0.4067, 0.2136, 0.9], ["O", 0.8249, 0.4476, 0.8733], ["O", 0.6484, 0.7054, 0.9791], ["O", 0.7021, 0.8572, 0.8922], ["O", 0.9351, 0.5193, 0.7745], ["Zr", 0.759, 0.2553, 0.7605], ["Al", 0.8184, 0.3847, 0.6605], ["Al", 0.8273, 0.9673, 0.7738], ["N", 0.2612, 0.1369, 0.8825], ["O", 0.0787, 0.5072, 0.7102], ["Al", 0.8156, 0.1454, 0.935], ["O", 0.9806, 0.3385, 0.5207], ["O", 0.3, 0.511, 0.7262], ["N", 0.8185, 0.1078, 0.7399], ["O", 0.2315, 0.9751, 0.8258], ["O", 0.6529, 0.4833, 0.9443], ["Al", 0.637, 0.7548, 0.9271], ["O", 0.3096, 0.7384, 0.8168], ["O", 0.2272, 0.1797, 0.5175], ["O", 0.3703, 0.0539, 0.6739]]}, "structure_after_r2scan": {"lattice_angstrom": [[12.219, 0.0, 0.0], [0.0, 12.219, 0.0], [0.0, 0.0, 32.998]], "sites_fractional": [["In", 0.9406, 0.9561, 0.4757], ["In", 0.2568, 0.2619, 0.4605], ["In", 0.9973, 0.5458, 0.477], ["In", 0.2333, 0.7401, 0.4481], ["In", 0.4871, 0.0481, 0.4793], ["In", 0.7481, 0.244, 0.4602], ["In", 0.4865, 0.49, 0.455], ["In", 0.7201, 0.7695, 0.4544], ["As", 0.1047, 0.3851, 0.4248], ["As", 0.3781, 0.1326, 0.4171], ["As", 0.104, 0.8883, 0.4205], ["As", 0.3748, 0.6227, 0.4087], ["As", 0.6312, 0.3781, 0.415], ["As", 0.8774, 0.1138, 0.4196], ["As", 0.5959, 0.9015, 0.4157], ["As", 0.8706, 0.6382, 0.4198], ["In", 0.9998, 0.2492, 0.3736], ["In", 0.2485, 0.0018, 0.3729], ["In", 0.9995, 0.752, 0.3708], ["In", 0.2381, 0.4888, 0.3715], ["In", 0.5026, 0.2524, 0.3697], ["In", 0.7454, 0.9983, 0.3714], ["In", 0.506, 0.7567, 0.3689], ["In", 0.757, 0.5076, 0.3708], ["As", 0.125, 0.125, 0.324], ["As", 0.375, 0.375, 0.324], ["As", 0.125, 0.625, 0.324], ["As", 0.375, 0.875, 0.324], ["As", 0.625, 0.125, 0.324], ["As", 0.875, 0.375, 0.324], ["As", 0.625, 0.625, 0.324], ["As", 0.875, 0.875, 0.324], ["In", 0.0, 0.0, 0.2777], ["In", 0.25, 0.25, 0.2777], ["In", 0.0, 0.5, 0.2777], ["In", 0.25, 0.75, 0.2777], ["In", 0.5, 0.0, 0.2777], ["In", 0.75, 0.25, 0.2777], ["In", 0.5, 0.5, 0.2777], ["In", 0.75, 0.75, 0.2777], ["As", 0.125, 0.375, 0.2314], ["As", 0.375, 0.125, 0.2314], ["As", 0.125, 0.875, 0.2314], ["As", 0.375, 0.625, 0.2314], ["As", 0.625, 0.375, 0.2314], ["As", 0.875, 0.125, 0.2314], ["As", 0.625, 0.875, 0.2314], ["As", 0.875, 0.625, 0.2314], ["In", 0.0, 0.25, 0.1851], ["In", 0.25, 0.0, 0.1851], ["In", 0.0, 0.75, 0.1851], ["In", 0.25, 0.5, 0.1851], ["In", 0.5, 0.25, 0.1851], ["In", 0.75, 0.0, 0.1851], ["In", 0.5, 0.75, 0.1851], ["In", 0.75, 0.5, 0.1851], ["As", 0.125, 0.125, 0.1389], ["As", 0.375, 0.375, 0.1389], ["As", 0.125, 0.625, 0.1389], ["As", 0.375, 0.875, 0.1389], ["As", 0.625, 0.125, 0.1389], ["As", 0.875, 0.375, 0.1389], ["As", 0.625, 0.625, 0.1389], ["As", 0.875, 0.875, 0.1389], ["In", 0.0081, 0.9895, 0.0938], ["In", 0.259, 0.2449, 0.0903], ["In", 0.0046, 0.4943, 0.0891], ["In", 0.2567, 0.7404, 0.0931], ["In", 0.4995, 0.0037, 0.0932], ["In", 0.7486, 0.2545, 0.0931], ["In", 0.5061, 0.4901, 0.0905], ["In", 0.7568, 0.7443, 0.0933], ["As", 0.1349, 0.3651, 0.0393], ["As", 0.3952, 0.1284, 0.0408], ["As", 0.1198, 0.8498, 0.0476], ["As", 0.3859, 0.6251, 0.0442], ["As", 0.6352, 0.3707, 0.0397], ["As", 0.8787, 0.121, 0.0531], ["As", 0.6344, 0.8791, 0.0512], ["As", 0.877, 0.6265, 0.0419], ["In", 0.0249, 0.2002, 0.0034], ["In", 0.2563, 0.9823, 0.0127], ["In", 0.9868, 0.7552, 0.9903], ["In", 0.2746, 0.4941, 0.9965], ["In", 0.573, 0.2001, 0.9905], ["In", 0.7787, 0.9804, 0.0056], ["In", 0.5036, 0.7735, 0.0029], ["In", 0.7204, 0.5429, 0.9952], ["O", 0.0091, 0.1943, 0.8471], ["O", 0.3012, 0.1067, 0.6059], ["Al", 0.6805, 0.0143, 0.7095], ["O", 0.018, 0.6947, 0.932], ["Al", 0.2139, 0.967, 0.8804], ["Zr", 0.8764, 0.8866, 0.6399], ["O", 0.8774, 0.2368, 0.6661], ["O", 0.2344, 0.4877, 0.6333], ["Al", 0.6039, 0.44, 0.5993], ["O", 0.4453, 0.049, 0.9322], ["Zr", 0.9556, 0.1158, 0.7026], ["O", 0.7914, 0.7682, 0.6694], ["O", 0.1018, 0.7861, 0.7696], ["Al", 0.6641, 0.0823, 0.6206], ["O", 0.3861, 0.4783, 0.9472], ["N", 0.9656, 0.9498, 0.6886], ["O", 0.5031, 0.6855, 0.9057], ["Al", 0.8829, 0.2194, 0.6122], ["Al", 0.0338, 0.8026, 0.8948], ["Al", 0.5355, 0.8624, 0.7658], ["Zr", 0.0613, 0.2188, 0.5403], ["Al", 0.481, 0.6189, 0.641], ["N", 0.1405, 0.723, 0.57], ["O", 0.5965, 0.0396, 0.8715], ["O", 0.3358, 0.8717, 0.8898], ["Al", 0.26, 0.1366, 0.6586], ["Al", 0.3575, 0.9725, 0.6171], ["O", 0.9021, 0.8393, 0.8733], ["Al", 0.8682, 0.9718, 0.8518], ["O", 0.2385, 0.8968, 0.6337], ["O", 0.7784, 0.263, 0.9201], ["O", 0.6476, 0.0291, 0.57], ["O", 0.1656, 0.507, 0.947], ["O", 0.921, 0.9102, 0.9758], ["Zr", 0.323, 0.8263, 0.6917], ["Zr", 0.5878, 0.6351, 0.5429], ["Zr", 0.6303, 0.6393, 0.7904], ["Al", 0.2745, 0.4721, 0.9089], ["Zr", 0.3171, 0.4263, 0.6764], ["O", 0.3466, 0.362, 0.5745], ["O", 0.9114, 0.7247, 0.6078], ["Al", 0.025, 0.0016, 0.952], ["Al", 0.3884, 0.849, 0.5226], ["Al", 0.1713, 0.86, 0.5857], ["O", 0.5615, 0.3276, 0.5714], ["O", 0.1383, 0.5564, 0.7858], ["Al", 0.7641, 0.7761, 0.723], ["O", 0.5076, 0.4068, 0.8762], ["O", 0.4888, 0.5176, 0.517], ["Zr", 0.6338, 0.5083, 0.6991], ["Zr", 0.9138, 0.5467, 0.7145], ["O", 0.465, 0.1497, 0.5413], ["Zr", 0.574, 0.8828, 0.5734], ["Al", 0.8147, 0.8478, 0.5455], ["O", 0.8671, 0.5063, 0.9476], ["O", 0.867, 0.3635, 0.6062], ["Al", 0.0162, 0.832, 0.729], ["O", 0.5453, 0.9913, 0.7995], ["N", 0.9392, 0.5656, 0.5381], ["O", 0.9883, 0.1423, 0.5916], ["O", 0.1324, 0.9765, 0.5535], ["O", 0.5482, 0.8716, 0.9416], ["O", 0.492, 0.9271, 0.6215], ["Zr", 0.8452, 0.5342, 0.8217], ["O", 0.126, 0.0947, 0.67], ["Al", 0.9954, 0.6998, 0.5614], ["Al", 0.1093, 0.9489, 0.6619], ["N", 0.6744, 0.8867, 0.7405], ["O", 0.9864, 0.572, 0.861], ["O", 0.5656, 0.0959, 0.7132], ["Zr", 0.1482, 0.2696, 0.8708], ["N", 0.0941, 0.9304, 0.9115], ["O", 0.7849, 0.8892, 0.4947], ["Al", 0.6198, 0.9145, 0.8416], ["N", 0.6839, 0.0736, 0.961], ["O", 0.1225, 0.3317, 0.5758], ["O", 0.1557, 0.4518, 0.8728], ["O", 0.0212, 0.1648, 0.7517], ["Zr", 0.1595, 0.5958, 0.8415], ["Al", 0.2189, 0.4311, 0.5855], ["O", 0.2558, 0.5212, 0.5443], ["O", 0.1235, 0.0668, 0.9853], ["O", 0.3235, 0.9209, 0.5652], ["O", 0.9275, 0.0138, 0.805], ["O", 0.4654, 0.5001, 0.6731], ["Al", 0.4048, 0.9067, 0.9344], ["O", 0.6409, 0.6521, 0.4879], ["N", 0.4269, 0.1871, 0.8403], ["O", 0.6534, 0.397, 0.6465], ["O", 0.5205, 0.9124, 0.5151], ["O", 0.6318, 0.1425, 0.488], ["O", 0.7433, 0.3159, 0.5197], ["O", 0.3787, 0.4404, 0.7949], ["O", 0.5097, 0.7131, 0.7536], ["Zr", 0.29, 0.1232, 0.811], ["Al", 0.9619, 0.1531, 0.7993], ["O", 0.0397, 0.9153, 0.6146], ["Zr", 0.0137, 0.5077, 0.9176], ["Zr", 0.7671, 0.6535, 0.6205], ["O", 0.1185, 0.7579, 0.8539], ["O", 0.5457, 0.7987, 0.8211], ["Al", 0.2124, 0.6545, 0.5304], ["O", 0.3025, 0.5933, 0.8786], ["Al", 0.5879, 0.0082, 0.9245], ["Zr", 0.8565, 0.4243, 0.5489], ["O", 0.7313, 0.6321, 0.732], ["O", 0.9916, 0.6915, 0.7127], ["O", 0.3192, 0.2661, 0.6612], ["O", 0.8541, 0.9503, 0.5826], ["Al", 0.4317, 0.0508, 0.7203], ["Zr", 0.3902, 0.5897, 0.7654], ["O", 0.951, 0.8158, 0.5329], ["Al", 0.7856, 0.7517, 0.8664], ["O", 0.937, 0.1212, 0.9543], ["O", 0.3483, 0.1151, 0.7556], ["Zr", 0.5195, 0.405, 0.8181], ["O", 0.5431, 0.5051, 0.7494], ["O", 0.2872, 0.3243, 0.905], ["O", 0.7129, 0.5235, 0.5767], ["O", 0.8785, 0.8386, 0.7499], ["O", 0.311, 0.7388, 0.5049], ["Al", 0.9906, 0.0005, 0.5687], ["O", 0.5073, 0.5489, 0.5953], ["O", 0.7416, 0.6487, 0.9025], ["N", 0.7041, 0.7642, 0.5738], ["O", 0.2925, 0.7039, 0.7296], ["O", 0.0023, 0.3384, 0.9046], ["Al", 0.3736, 0.4418, 0.5308], ["O", 0.4901, 0.5918, 0.8224], ["N", 0.7757, 0.6823, 0.8182], ["O", 0.5441, 0.159, 0.6238], ["O", 0.4975, 0.2746, 0.9424], ["O", 0.9681, 0.0696, 0.5205], ["Zr", 0.1443, 0.6218, 0.7326], ["Al", 0.7559, 0.5052, 0.9126], ["Zr", 0.4143, 0.7097, 0.8593], ["O", 0.1982, 0.2529, 0.815], ["O", 0.3642, 0.3777, 0.4832], ["O", 0.6802, 0.4822, 0.808], ["O", 0.8204, 0.5167, 0.6632], ["Al", 0.251, 0.0266, 0.5299], ["O", 0.4274, 0.9062, 0.7321], ["Al", 0.1855, 0.8184, 0.8099], ["Zr", 0.8724, 0.2738, 0.8731], ["Zr", 0.6386, 0.1944, 0.5464], ["O", 0.3571, 0.8666, 0.9818], ["O", 0.1393, 0.6324, 0.4835], ["Al", 0.5491, 0.1176, 0.8247], ["O", 0.613, 0.2343, 0.7989], ["O", 0.733, 0.0013, 0.6571], ["O", 0.1512, 0.8525, 0.6994], ["O", 0.3961, 0.7249, 0.6544], ["O", 0.752, 0.1824, 0.598], ["O", 0.8449, 0.2468, 0.8041], ["O", 0.8378, 0.0829, 0.8832], ["Al", 0.5105, 0.416, 0.9291], ["O", 0.3265, 0.964, 0.4913], ["O", 0.4767, 0.7507, 0.5553], ["Zr", 0.4232, 0.221, 0.5929], ["O", 0.7455, 0.3682, 0.715], ["O", 0.7527, 0.9329, 0.8217], ["O", 0.6229, 0.633, 0.6555], ["Zr", 0.3861, 0.1909, 0.8996], ["O", 0.81, 0.4325, 0.8708], ["O", 0.6403, 0.6922, 0.9755], ["O", 0.6786, 0.8371, 0.8853], ["O", 0.9036, 0.4901, 0.7698], ["Zr", 0.7355, 0.2408, 0.7589], ["Al", 0.7937, 0.3681, 0.6589], ["Al", 0.8076, 0.9529, 0.7718], ["N", 0.2396, 0.1184, 0.8819], ["O", 0.0599, 0.4962, 0.7048], ["Al", 0.8037, 0.1287, 0.9326], ["O", 0.9614, 0.3254, 0.5168], ["O", 0.2792, 0.5043, 0.726], ["N", 0.7957, 0.0907, 0.7383], ["O", 0.2197, 0.9535, 0.8246], ["O", 0.641, 0.4706, 0.9421], ["Al", 0.6264, 0.7387, 0.9234], ["O", 0.2911, 0.7111, 0.8112], ["O", 0.2069, 0.1627, 0.5135], ["O", 0.3495, 0.0288, 0.6753]]}, "definitions": "The barrier for holes is the channel's valence edge less the insulator's, and that for electrons is the insulator's conduction edge less the channel's. By our own rule, the glass's valence edge passes over one filled level for every 20 anions, which in oxides usually puts it 0.2 to 0.7 eV under the highest, and with nitrogen can put it further. Its conduction edge passes over up to as many empty levels that are spread over fewer than ten atoms.", "run_times": ["r²SCAN and HSE06 on the channel's crystal in our DFT code (8 atoms): 52 s on 16 vCPUs (AMD EPYC).", "melt, quench and vibrations of the glass with PET-MAD, 6 runs (118 atoms): 1,166 to 4,016 s each on 4 vCPUs (AMD EPYC, Intel Xeon).", "r²SCAN relaxation of the glass in our DFT code, 6 runs (118 atoms): 136 to 766 s each on 16 vCPUs (AMD EPYC, Intel Xeon).", "levels of the glass in our DFT code, once with HSE06 and twice with dielectric-dependent PBE0, 6 runs (118 atoms): 195 to 764 s each on 16 vCPUs (AMD EPYC, Intel Xeon).", "melt and quench of the insulator on the channel with PET-MAD, 10 runs (270 atoms): 1,027 to 1,771 s each on 16 vCPUs (AMD EPYC).", "r²SCAN relaxation of the stack in our DFT code, 10 runs (270 atoms): 375 to 849 s each on 16 vCPUs (AMD EPYC, Intel Xeon)."]}